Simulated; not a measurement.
{"series": "Single impacts of Ar on α-cristobalite SiO₂(101) with 2.4 OSiMe₃ and 2.4 OH per nm², along the normal, aimed at a point 0.1 Å from the highest Si atom", "what_changes": "the impact's energy", "about": "These values are gathered from the members' own records, and the series may have further members that aren't given here. A pair of members is compared in the methods that have both. The methods disagree on it if two put it in opposite orders, each by more than any stated margin, and it's otherwise too close to tell if one is within that margin. Signs are counted likewise. A percentage is null where the mean size is within the margin. Agreement between methods doesn't show that they're right.", "quantities": [{"quantity": "the share of its energy that the projectile takes away, in %", "methods_and_checks": ["Each value is from one trajectory of a neutral atom into a slab at rest, by Born–Oppenheimer dynamics in VASP in the functional that is named. It hasn't been checked against measurements. The periodic cells are small, which can change what leaves and the damage. Such cells were tested against much larger ones with Ar, on a learned potential. Where either cell lost an atom off its top, both lost as many in about 70%. The counts of broken bonds differed by 28% of their mean. Bonds are judged by distance."], "members": [{"member": "25 eV", "note": "In r²SCAN: The Ar is reflected, and keeps 1.53 eV (6.1% of its energy). Knocked off the top: CH₃. Once relaxed, atoms of the slab that have moved by over 1 Å: 2 C and 14 H (the deepest began 2.0 Å beneath the host's top), of which 4 took a like atom's place (4 with no change of bonds, as when a group turns). The furthest move is 3.15 Å. Bonds between its remaining atoms that are broken: none. New ones: none. Its own record lists a doubt.", "r²SCAN": 6.1}, {"member": "50 eV", "note": "In r²SCAN: The Ar is reflected, and keeps 1.73 eV (3.5% of its energy). Knocked off the top: CH₃ and CH₃. Once relaxed, atoms of the slab that have moved by over 1 Å: 2 Si, 6 C, 1 O and 23 H (the deepest began 2.0 Å beneath the host's top), of which 7 took a like atom's place (7 with no change of bonds, as when a group turns). The furthest move is 4.07 Å. Bonds between its remaining atoms that are broken: 1 Si–O, 1 O–H and 1 Si–C. New ones: 1 Si–C, 1 Si–O and 1 O–H (0.99 to 1.84 Å). Its own record lists a doubt.", "r²SCAN": 3.5}]}, {"quantity": "the projectile's greatest depth beneath the host's highest atom, in Å", "methods_and_checks": ["Each value is from one trajectory of a neutral atom into a slab at rest, by Born–Oppenheimer dynamics in VASP in the functional that is named. It hasn't been checked against measurements."], "members": [{"member": "25 eV", "note": "Its own record lists a doubt.", "r²SCAN": -1.31}, {"member": "50 eV", "note": "Its own record lists a doubt.", "r²SCAN": -1.04}]}, {"quantity": "the greatest kinetic energy of any of the slab's atoms, in eV", "methods_and_checks": ["Each value is from one trajectory of a neutral atom into a slab at rest, by Born–Oppenheimer dynamics in VASP in the functional that is named. It hasn't been checked against measurements."], "members": [{"member": "25 eV", "note": "Its own record lists a doubt.", "r²SCAN": 4.5}, {"member": "50 eV", "note": "Its own record lists a doubt.", "r²SCAN": 12.61}]}, {"quantity": "the potential energy at the step with the greatest force on the projectile, in eV", "methods_and_checks": ["Single points in VASP on structures from one r²SCAN trajectory for each member, counted from the slab at rest and the projectile far away. All the methods share those structures, and what an impact leaves is partly chance, so their agreement doesn't make a jump between members a trend. No such energy has been checked against a measurement."], "members": [{"member": "25 eV", "note": "Its own record lists a doubt.", "r²SCAN": 13.3, "r²SCAN+rVV10": 13.14, "PBEsol": 12.57, "RPBE": 13.83, "HSE06": 13.35}, {"member": "50 eV", "note": "Its own record lists a doubt.", "r²SCAN": 23.31, "r²SCAN+rVV10": 23.16, "PBEsol": 22.48, "RPBE": 23.95}], "agreement": {"margin": 0.2, "all methods": {"on_each_member's_sign": {"agree": 2, "disagree": 0}, "on_each_pair's_order": {"agree": 1, "disagree": 0}}, "r²SCAN+rVV10 against r²SCAN": {"on_each_member's_sign": {"agree": 2, "disagree": 0}, "on_each_pair's_order": {"agree": 1, "disagree": 0}, "mean_difference": -0.155, "mean_absolute_difference_as_percent_of_the_mean_size": 0.8, "mean_absolute_difference_in_changes_between_members_as_percent_of_their_mean_size": 0.1}, "PBEsol against r²SCAN": {"on_each_member's_sign": {"agree": 2, "disagree": 0}, "on_each_pair's_order": {"agree": 1, "disagree": 0}, "mean_difference": -0.78, "mean_absolute_difference_as_percent_of_the_mean_size": 4.3, "mean_absolute_difference_in_changes_between_members_as_percent_of_their_mean_size": 1.0}, "RPBE against r²SCAN": {"on_each_member's_sign": {"agree": 2, "disagree": 0}, "on_each_pair's_order": {"agree": 1, "disagree": 0}, "mean_difference": 0.585, "mean_absolute_difference_as_percent_of_the_mean_size": 3.2, "mean_absolute_difference_in_changes_between_members_as_percent_of_their_mean_size": 1.1}}}, {"quantity": "the lasting energy of the relaxed slab and of all that left it, in eV", "methods_and_checks": ["Single points in VASP on structures from one r²SCAN trajectory for each member, counted from the slab at rest and the projectile far away. All the methods share those structures, and what an impact leaves is partly chance, so their agreement doesn't make a jump between members a trend. No such energy has been checked against a measurement. The periodic cells are small, which can change what leaves and the damage. Such cells were tested against much larger ones with Ar, on a learned potential. Where either cell lost an atom off its top, both lost as many in about 70%. The counts of broken bonds differed by 28% of their mean. Bonds are judged by distance."], "members": [{"member": "25 eV", "note": "Its own record lists a doubt.", "r²SCAN": 4.12, "r²SCAN+rVV10": 4.31, "PBEsol": 4.39, "RPBE": 3.53}, {"member": "50 eV", "note": "Its own record lists a doubt.", "r²SCAN": 6.0, "r²SCAN+rVV10": 6.25, "PBEsol": 6.34, "RPBE": 5.05}], "agreement": {"margin": 0.3, "all methods": {"on_each_member's_sign": {"agree": 2, "disagree": 0}, "on_each_pair's_order": {"agree": 1, "disagree": 0}}, "r²SCAN+rVV10 against r²SCAN": {"on_each_member's_sign": {"agree": 2, "disagree": 0}, "on_each_pair's_order": {"agree": 1, "disagree": 0}, "mean_difference": 0.22, "mean_absolute_difference_as_percent_of_the_mean_size": 4.3, "mean_absolute_difference_in_changes_between_members_as_percent_of_their_mean_size": 3.2}, "PBEsol against r²SCAN": {"on_each_member's_sign": {"agree": 2, "disagree": 0}, "on_each_pair's_order": {"agree": 1, "disagree": 0}, "mean_difference": 0.305, "mean_absolute_difference_as_percent_of_the_mean_size": 6.0, "mean_absolute_difference_in_changes_between_members_as_percent_of_their_mean_size": 3.7}, "RPBE against r²SCAN": {"on_each_member's_sign": {"agree": 2, "disagree": 0}, "on_each_pair's_order": {"agree": 1, "disagree": 0}, "mean_difference": -0.77, "mean_absolute_difference_as_percent_of_the_mean_size": 15.2, "mean_absolute_difference_in_changes_between_members_as_percent_of_their_mean_size": 19.1}}}]}